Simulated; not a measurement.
{"step": "SiH3Cl* → SiH3* + Cl*", "covered_by": "I*, 8 in the cell, or 5.9 a nm²", "face": "Mo₃Si(110)", "about": "Part of a network of reactions for the thermal atomic layer deposition of Mo3Si on itself. The slab was cut from the crystal at rev-vdW-DF2's lattice (a = 4.891 Å), and is 6.7 Å thick, with its lowest 44% of atoms held and Si outermost. In rev-vdW-DF2 it had the lowest surface energy of 15 endings of 5 low-index faces that aren't polar, each in its smallest cell, at chemical potentials midway between those of the film's equilibria with its two neighbouring solids. In rev-vdW-DF2's tests of this slab with Cl, CO and an adatom, a finer k-mesh than the energies' moved an energy of adsorption by up to 0.008 eV (0.5%), a wider cell (where the site was the same) by 0.005 eV (0.3%), and more held layers by 0.05 eV (3.1%), where the percentages are of those energies' mean size.", "method": "Plane-wave PAW DFT in our DFT code. rev-vdW-DF2 made the structures and vibrations, from starts that learned potentials proposed, and r²SCAN+rVV10, optB88-vdW and RPBE are single points on those structures. optB88-vdW is close kin to rev-vdW-DF2, so their agreement shows little. RPBE has no dispersion, so it binds large fragments too weakly, to the slab and to each other. A star marks what is adsorbed. Energies are electronic, with no zero-point energy unless they say so. PET-MAD ran with D3 dispersion. The slab is Mo48Si24, with its lowest 32 atoms held, in a cell of 1.35 nm² by 25 Å, with a dipole correction. Its k-mesh is 2×2 shifted for structures and 3×3 shifted for energies, which are extrapolated from a Gaussian smearing of 0.2 eV. Each energy had a search for lower electronic states. rev-vdW-DF2's also tested for a magnet, and the other methods have spin only where it found one. In a bond or a structure the slab's atoms are marked (s) and the layer's (l), and z is from the slab's highest atom under the layer alone. Atoms count as bonded within 1.22 times the sum of their covalent radii plus 0.1 Å, and hollows of different stacking aren't told apart. Wavenumbers are with the slab held still, so by the reduced mass the stretch of a bond to one of its atoms is too low, by up to about half where that atom is much the lighter. The layer is held still too, so the stretch of a heavy atom's bond to one of its light atoms can be several times too low. The layer's copies are spectators, and whatever the equation names is added to them. Every structure has that same count, which stay whole on the slab but are arranged anew, and its energy is taken against the layer alone, as its own search arranged it, which needn't be the lowest way. What is added can squeeze the spectators into the rest of a small cell, which can cost more than on a wide face at this coverage. Only a metal atom that is added, bare or in a complex, may bond to spectators, and not if one of its ligands is their like. Any other bond to one counts as another species, and so as another step. Whether such a layer would form, or last at a process's temperature, isn't tested here. Each reactant and product is at its lowest found, in a cell of its own with the whole layer. But SiH3Cl* was sought by landing the free molecule, so a lower form may lie behind a barrier. A path may pass through such a form, and the values still count from the given one.", "the_layer_alone_in_rev-vdW-DF2": {"copies_by_their_bonds": {"I to 1 Mo and 1 Si": 8}}, "search": "The learned potential PET-MAD began 18 scans and 40 guesses with the bonds half made, tried tops in 64 further arrangements of the spectators, and refined the lowest. DFT tried 3 of its lowest paths, and a lower one may exist. Moves between sites, of the spectators too, are taken to be faster than the step.", "known_errors": ["Against 15 barriers of small molecules on Ru, Rh, Ir and NiAl, derived from measurements (three are those of functionals that match molecular beams, one of them RPBE), the mean absolute error was 0.41 eV (46% of the mean size) in rev-vdW-DF2, 0.50 (55%) in r²SCAN+rVV10, 0.35 (39%) in optB88-vdW and 0.16 (18%) in RPBE. On average rev-vdW-DF2 put the 7 from the gas 0.56 eV (77%) too low, the 5 splittings on the surface 0.29 eV (31%) too low and the 3 recombinations 0.28 eV (22%) too high. In rev-vdW-DF2, 29 differences between them of over 0.2 eV (0.87 on average) were 58% off, and 86% had the right sign. So rev-vdW-DF2 missed our pass mark (0.2 eV and 25%, with differences under 50% off and 85% right in sign). RPBE met it. Trends between faces are barely tested. No measured case had a halogen, a precursor or a large ligand, or was on Mo or a silicide.", "That check is of clean faces. Among spectators only two values were checked, water's binding among O on Ru and CO's barrier to burning among O on Rh (with 0.44 of a layer, against the measured 0.5), and the mean absolute error was 0.18 eV (20% of the mean size) in rev-vdW-DF2, 0.33 (37%) in r²SCAN+rVV10, 0.18 (21%) in optB88-vdW and 0.27 (30%) in RPBE. These are too few for a pass.", "A lower arrangement may exist. A fragment that is no step's reactant has seldom had such a start.", "Of 161 random states and tops on covered faces, a search twice as long from another seed found one lower by over 0.1 eV for 29 (18%), by 1.12 eV at most, and only a higher one for 25. It found one for 1 of the 2 that had none.", "In 14 random cases with no spin in the narrower cells, VASP's r²SCAN+rVV10 gave the saddles' heights over their two ends within 0.008 eV of this program's on average (1.0% of their mean size), and 0.04 eV at worst."], "outcome": "The top is a saddle that was converged on DFT's forces, with a negative curvature along its mode. DFT relaxations from its two sides gave the structures before and after it. Those could stop at 0.05 eV/Å, so either may be a shelf and no true minimum.", "top_above_the_reactants_eV": {"covered": {"rev-vdW-DF2": 1.3, "r²SCAN+rVV10": 1.45, "optB88-vdW": 1.49, "RPBE": 2.3, "range": "1.00 eV, 61% of their mean size (0.19 eV without RPBE)"}, "clean": {"rev-vdW-DF2": 0.22, "r²SCAN+rVV10": 0.23, "optB88-vdW": 0.24, "RPBE": 0.29}}, "top_above_the_free_molecule_eV": {"covered": {"rev-vdW-DF2": 1.08, "r²SCAN+rVV10": 1.21, "optB88-vdW": 1.19, "RPBE": 2.42, "range": "1.34 eV, 91% of their mean size (0.13 eV without RPBE)", "signs": "agree"}, "clean": {"rev-vdW-DF2": -1.36, "r²SCAN+rVV10": -1.46, "optB88-vdW": -1.19, "RPBE": -0.61}}, "top_above_the_products_eV": {"covered": {"rev-vdW-DF2": 0.26, "r²SCAN+rVV10": 0.36, "optB88-vdW": 0.21, "RPBE": 0.33, "range": "0.15 eV, 52% of their mean size (0.15 eV without RPBE)"}, "clean": {"rev-vdW-DF2": 0.13, "r²SCAN+rVV10": 0.14, "optB88-vdW": 0.11, "RPBE": 0.05}}, "reaction_energy_eV": {"covered": {"rev-vdW-DF2": 1.04, "r²SCAN+rVV10": 1.09, "optB88-vdW": 1.28, "RPBE": 1.97, "range": "0.93 eV, 69% of their mean size (0.24 eV without RPBE)", "signs": "agree"}, "clean": {"rev-vdW-DF2": 0.08, "r²SCAN+rVV10": 0.09, "optB88-vdW": 0.13, "RPBE": 0.23}}, "rise_of_the_top_from_the_clean_face_eV": {"rev-vdW-DF2": 2.43, "r²SCAN+rVV10": 2.67, "optB88-vdW": 2.39, "RPBE": 3.03, "range": "0.64 eV, 24% of their mean size (0.28 eV without RPBE)", "signs": "agree"}, "entrance": "PET-MAD pressed the molecule through the layer onto the slab and lifted it off in several ways, and DFT relaxed only the highest point of the lowest one or two, with the height of its centre held and springs that keep its bonds from stretching far, which can raise it. A point whose layer then moved by over 0.8 Å is passed over, so the easiest way in may be lower. It lay 4.4 Å from the slab, and at 1.11 eV against the free molecule in rev-vdW-DF2. It was still 1.2 Å above the layer there, so that energy probably comes from bending the molecule or rearranging the layer, which weren't told apart. It may be a real cost of getting ready to bind, or may be the search's. The layer moved by up to 0.5 Å in that relaxation, so a point further in may lie higher.", "rates": {"about": "By transition-state theory, at kT/h over the highest in free energy of the top and the two sides, with no tunnelling, diffusion or count of equivalent paths. Where two fragments meet, a constant is per site, and is to be multiplied by both coverages. The adsorbate's atoms vibrate harmonically on a rigid slab, with imaginary modes and those under 50 cm⁻¹ raised to that, which understates the entropy of what is loosely bound. They leave out the layer's own vibrations and the entropy of its arrangements.", "°C": [200, 300, 400], "forward": {"rev-vdW-DF2_zero_point_change_to_the_top_eV": -0.03, "rev-vdW-DF2_prefactor_over_the_top_at_300_°C_per_s": "1.9e+10", "log10_rate_constant_per_s": {"rev-vdW-DF2": [-3.2, -0.9, 0.8], "r²SCAN+rVV10": [-4.9, -2.2, -0.4], "optB88-vdW": [-5.3, -2.6, -0.7], "RPBE": [-13.9, -9.7, -6.8], "range": [10.7, 8.8, 7.6], "range_without_RPBE": [2.1, 1.7, 1.5]}}, "backward": {"rev-vdW-DF2_zero_point_change_to_the_top_eV": 0.02, "rev-vdW-DF2_prefactor_over_the_top_at_300_°C_per_s": "6.6e+12", "log10_rate_constant_per_s": {"rev-vdW-DF2": [9.8, 10.4, 10.8], "r²SCAN+rVV10": [8.8, 9.5, 10.0], "optB88-vdW": [10.4, 10.8, 11.1], "RPBE": [9.1, 9.8, 10.3], "range": [1.6, 1.3, 1.1], "range_without_RPBE": [1.6, 1.3, 1.1]}}, "from_the_gas": {"about": "Of an ideal gas that is trapped at every collision, and then either leaves or takes this step, on 15 sites a nm². It assumes a free way to where the path begins, which may be a ready hole in the layer, so the real chance may be orders of magnitude lower.", "collisions_per_site_and_s_at_10_Pa": [9900.0, 9000.0, 8300.0], "log10_chance_per_collision_if_the_way_in_is_free": {"rev-vdW-DF2": [-16.1, -14.0, -12.5], "r²SCAN+rVV10": [-17.6, -15.2, -13.5], "optB88-vdW": [-17.4, -15.0, -13.4], "RPBE": [-30.4, -25.8, -22.5], "range": [14.3, 11.8, 10.0], "range_without_RPBE": [1.5, 1.2, 1.0]}}}, "in_rev-vdW-DF2": {"apart": {"SiH3Cl*": "it lies clear of the slab", "Cl*": "Cl to 1 Si", "SiH3*": "Si to 2 Mo and 2 Si; H to 1 Mo (×2)"}, "along_the_path": {"before": {"eV_against_the_top_on_the_structures_mesh": -0.47, "parting_Si1–Cl5_Å": 2.11, "bonded": "Si to 1 Mo; H to 1 Mo"}, "top": {"eV_against_the_top_on_the_structures_mesh": 0.0, "parting_Si1–Cl5_Å": 2.95, "bonded": "Si to 1 Mo and 1 Si; H to 1 Mo; Cl to 1 Si"}, "after": {"eV_against_the_top_on_the_structures_mesh": -0.27, "parting_Si1–Cl5_Å": 3.45, "bonded": "Si to 1 Mo and 1 Si; H to 1 Mo; Cl to 1 Si"}}, "at_the_top": {"bonds_to_the_slab_Å": {"Si1–Mo(s)": [2.49], "Si1–Si(s)": [2.55], "H4–Mo(s)": [1.78], "Cl5–Si(s)": [2.21]}, "own_bonds_Å": {"Si1–H2": 1.49, "Si1–H3": 1.48, "Si1–H4": 1.7}, "bader_charge_e": -0.6, "bader_charges_e": {"Si1": 1.84, "H2": -0.63, "H3": -0.62, "H4": -0.48, "Cl5": -0.71}, "work_function_eV": {"the_layer_alone": 4.83, "with_it": 4.99}, "wavenumbers_cm-1": "116i 123 136 154 232 289 453 480 538 627 892 1069 1659 2159 2186", "to_the_nearest_spectators_Å": ["H3–I(l) 2.94", "Cl5–I(l) 3.47", "Cl5–I(l) 3.51"], "structure_Å": "Si1 0.00 0.00 1.73; H2 -0.10 -0.80 2.99; H3 0.60 1.33 2.02; H4 -1.50 -0.57 1.15; Cl5 -2.30 1.74 2.33; Mo(s) -0.98 -0.33 -0.53; Si(s) 1.46 -1.17 0.00; Si(s) -2.57 1.66 0.14; I(l) 3.48 1.87 2.29; I(l) -5.28 3.50 2.03; I(l) 0.25 4.12 2.00"}}, "notes": ["SiH3Cl* is bound differently on the clean face (Si to 2 Mo and 2 Si; H to 1 Mo (×2)), so the two faces' values are of unlike states.", "In RPBE the reactant lies above the free molecule at this structure, so barriers and rates from that state mean little there."], "doubts": ["Some of these results are doubtful; see the notes after them."], "notes_on_the_results": {"doubts": ["In rev-vdW-DF2 1 of 5 starts of SiH3* didn't stay as they were. The lowest of those bonded to a spectator, or changed or pushed off one, 0.17 eV below the given state, which may be short-lived."]}, "run_times": ["a search for a fragment's layers with the learned potential PET-MAD (84 atoms): 1,198 s on 16 vCPUs (AMD EPYC).", "anneals by molecular dynamics, and relaxations with a learned potential, and not DFT (80 atoms): 90 s on one shared H100.", "relaxations with a learned potential, and not DFT (80 atoms): 1 s on one shared H100.", "rev-vdW-DF2 relaxation of a slab in our DFT code, 3 runs (80 atoms): 91 to 98 s each on 16 vCPUs (AMD EPYC).", "rev-vdW-DF2 single point on a slab in our DFT code, with a search for lower electronic states, 4 runs (80 to 85 atoms): 34 to 414 s each on 16 vCPUs (AMD EPYC).", "a search for a fragment's poses with the learned potential PET-MAD (77 atoms): 253 s on 16 vCPUs (AMD EPYC).", "a search for a step's saddles with the learned potential PET-MAD, 2 runs (77 to 85 atoms): 571 to 1,748 s each on 16 vCPUs (AMD EPYC, Intel Xeon).", "a search for a fragment's poses among spectators with the learned potential PET-MAD (85 atoms): 655 s on 16 vCPUs (Intel Xeon).", "rev-vdW-DF2 search for a saddle and its ends in our DFT code, with the learned potential PET-MAD choosing the steps (85 atoms): 1,014 s on 16 vCPUs (AMD EPYC).", "r²SCAN+rVV10 single point on a slab in our DFT code, with a search for lower electronic states, 2 runs (80 to 85 atoms): 178 to 282 s each on 16 vCPUs (AMD EPYC, Intel Xeon).", "optB88-vdW single point on a slab in our DFT code, with a search for lower electronic states, 2 runs (80 to 85 atoms): 66 to 86 s each on 16 vCPUs (AMD EPYC, Intel Xeon).", "RPBE single point on a slab in our DFT code, with a search for lower electronic states, 2 runs (80 to 85 atoms): 44 to 140 s each on 16 vCPUs (AMD EPYC, Intel Xeon).", "rev-vdW-DF2 force constants of an adsorbate by finite differences in our DFT code (85 atoms): 900 s on 16 vCPUs (Intel Xeon)."]}